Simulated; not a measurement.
{"formula": "Y6MnSn2", "space_group": "P-62m", "property": "orbital make-up of the electronic states", "method": {"name": "r²SCAN, with Löwdin's projections of the states", "program": "our DFT code", "known_error": "In our tests on 61 crystals, our DFT code and VASP agreed within 0.05 eV on a centre and 1 point on a share nine times in ten, but another choice of orbitals often changes a share by 10 to 60% of itself, and typically moves a centre by 0.1 eV, or by 0.3 for an early metal's d and 0.7 for a metal's p."}, "notes": ["Our DFT code projects the states on free atoms' orbitals, made orthogonal by Löwdin's method, and our own script averages over energy, so counts and shares are approximate.", "A shell's centre is the mean energy of the middle 80% of its filled states, over all its element's atoms, and its marks are the means around their 10% and 90% points. Its count includes its share of the bonds, so a formally empty shell has one too.", "Energies are from the Fermi level, and states are counted down to −12 eV, or −17 for Y 4d, Sn 5s and Sn 5p. A shell may have gaps between its marks, so its centre is a mean and needn't be a level. Weight in a distant band can pull a mark far out, and the centre too.", "Densities of states are of both spins, and are converged to about 5%, except beside narrow peaks and in dips. Those at the Fermi level are averaged over about 0.1 eV, so beside a steep edge they take in its tail.", "The rest of the states lies in shells that aren't named, such as most elements' outer s, or in no orbital, as between the atoms. Most metals' empty p shells aren't projected on, so their neighbours' counts and shares take in part of that weight.", "The d shell of Y is wide enough to take in part of the neighbours' states, so its weight in the filled states and at the Fermi level can be too high.", "These states are calculated without spin–orbit coupling, which would split Sn 5p.", "The remaining notes are on the crystal's structure and ground state.", "r²SCAN can give a metal moments that are too large, or that the real one lacks, and can choose the wrong order."], "values": {"filled_shells": {"Y 4d": {"electrons_per_atom": 2.0, "centre_eV": -1.26, "lower_mark_eV": -3.9, "upper_mark_eV": -0.2}, "Mn 3d": {"electrons_per_atom": 5.5, "centre_eV": -3.11, "lower_mark_eV": -3.4, "upper_mark_eV": -1.3}, "Sn 5s": {"electrons_per_atom": 1.4, "centre_eV": -7.27, "lower_mark_eV": -7.8, "upper_mark_eV": -5.7}, "Sn 5p": {"electrons_per_atom": 3.3, "centre_eV": -1.85, "lower_mark_eV": -3.2, "upper_mark_eV": -0.5}}, "states_at_the_fermi_level_per_eV_per_atom": 0.59, "mean_states_per_eV_per_atom_in_ranges_from_the_fermi_level": {"−1.5 to 0 eV": 0.94, "−0.3 to 0 eV": 0.87, "0 to 0.3 eV": 0.55, "0 to 1.5 eV": 0.91}, "shares_at_the_fermi_level_percent": {"Y 4d": 73, "Mn 3d": 10, "Sn 5p": 7, "the rest": 9}, "states_at_the_fermi_level_per_eV_per_atom_of_its_element": {"Y 4d": 0.65, "Mn 3d": 0.56, "Sn 5s": 0.008, "Sn 5p": 0.19}}, "structure": {"cell": {"a": 8.294, "c": 4.327}, "sites": [["Y", "3f", 0.407, 0, 0], ["Y", "3g", 0.7523, 0, 0.5], ["Mn", "1a", 0, 0, 0], ["Sn", "2d", "1/3", "2/3", 0.5]], "relaxed_in": "r²SCAN", "starting_structure": "a calculated one from the Alexandria database"}, "ground_state": {"method": "r²SCAN", "program": "our DFT code", "energy_above_hull_meV_per_atom": 15, "magnetic_order": "ferrimagnetic"}, "notes_on_the_results": {"notes": ["Within 1.5 eV of the Fermi level the density of states, per eV and atom and averaged over about 0.1 eV, is highest (1.43) at −0.55 eV. It stays above half of that from −0.93 to −0.08 eV. Within 1.5 eV of the Fermi level it is lowest (0.29) at +0.40 eV."]}, "run_times": {"this_property": ["Our DFT code, r²SCAN single point with density of states (9 atoms, 200 k-points, 1,215-point k-mesh for the density of states, spin-polarised): 67 s on 16 vCPUs (AMD EPYC)."]}}